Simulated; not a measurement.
{"formula": "Ba2TaN3", "space_group": "C2/c", "property": "elastic stiffness", "method": {"name": "r²SCAN, from the stresses under strains of about 1% with the atoms relaxed, at 0 K", "program": "dft", "known_error": "In our tests of r²SCAN on semiconductors and insulators without moments, the bulk modulus was typically 6% from the measured one (167 crystals), and the shear modulus 4%, mostly too high (57)."}, "notes": ["The constants are the independent ones, in Voigt's notation, with x along a and y in the plane of a and b.", "The first three moduli are a polycrystal's, as Hill's means of Reuss's and Voigt's bounds, and they give the sound speeds and the Debye temperature. The hydrostatic bulk modulus is a single crystal's, in the limit of zero pressure. The minimum conductivity is Cahill's estimate of what vibrations alone would carry in the same solid fully disordered, at high temperature, and isn't the crystal's.", "An elastically stable crystal can still have unstable vibrations.", "The values leave out spin–orbit coupling.", "The remaining notes are on the crystal's structure and ground state.", "One of its competing phases is an azide, and r²SCAN makes azides too stable beside N₂. So an azide can seem stable though the real one would release energy by giving off N₂.", "The gap in r²SCAN is typically 20 to 30% too narrow, by our tests."], "values": {"bulk_modulus_GPa": 66.3, "shear_modulus_GPa": 31.4, "young_modulus_GPa": 81.3, "poisson_ratio": 0.3, "elastically_stable": true, "elastic_constants_GPa": {"C11": 124, "C12": 36.8, "C13": 32.5, "C22": 122, "C23": 48.0, "C33": 126, "C44": 23.5, "C55": 39.6, "C66": 18.9, "C15": -11.4, "C25": -8.5, "C35": -4.9, "C46": -0.8}, "density_g_per_cm3": 6.79, "hydrostatic_bulk_modulus_GPa": 65.3, "bulk_modulus_bounds_GPa": [65.3, 67.3], "shear_modulus_bounds_GPa": [29.5, 33.3], "universal_anisotropy_index": 0.69, "bulk_over_shear_modulus": 2.11, "young_moduli_along_x_y_z_GPa": [108, 97.6, 104], "linear_compressibilities_along_x_y_z_per_TPa": [5.69, 4.85, 4.75], "longitudinal_sound_speed_km_per_s": 3.99, "transverse_sound_speed_km_per_s": 2.15, "mean_sound_speed_km_per_s": 2.4, "debye_temperature_K": 262, "minimum_lattice_thermal_conductivity_W_per_m_K": 0.62}, "structure": {"cell": {"a": 6.171, "b": 11.853, "c": 13.303, "beta": 91.19}, "sites": [["Ba", "8f", 0.2435, 0.1141, 0.4238], ["Ba", "8f", 0.2495, 0.1977, 0.859], ["Ta", "8f", 0.2403, 0.4972, 0.3336], ["N", "4e", 0, 0.0072, 0.25], ["N", "4e", 0, 0.5599, 0.25], ["N", "8f", 0.1911, 0.3428, 0.3713], ["N", "8f", 0.2255, 0.0903, 0.0503]], "relaxed_in": "r²SCAN", "starting_structure": "a calculated one from the Materials Project"}, "ground_state": {"method": "r²SCAN", "program": "dft", "energy_above_hull_meV_per_atom": 0, "magnetic_order": "none"}, "run_times": {"this_property": ["r²SCAN relaxation in a fixed cell for the elastic constants, 9 runs (24 atoms, 48 k-points): from 17 s (4 steps) to 36 s (6 steps) on 16 vCPUs (AMD EPYC), summing to 4.0 min."]}}